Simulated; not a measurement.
{"formula": "AgSb(PO4)2", "space_group": "P-3", "property": "relaxed structure and formation energy", "method": {"name": "r²SCAN", "program": "dft", "known_error": "On oxides and halides in our tests, it missed measured formation enthalpies by 0.07 eV per atom and volumes by 1% on average. Its competing phases and elements may have used any of our builds. Put on one zero, their energies agreed within 0.13 meV per atom in nine of ten, but about one magnetic run in fifty ended in another state."}, "notes": ["The values with spin–orbit coupling rest on a further run, with no atom moved. All the others leave it out.", "The hull is built from a list of measured and predicted phases of these elements, in the same method. Most of those were relaxed by a learned potential and then loosely by DFT, which in a few left the potential's cell as it was.", "In our tests the cohesive energies of 22 transition metals missed by 0.4 eV per atom on average, and a compound carries its elements' errors in proportion.", "A label such as O1 counts that element's sites, in the structure's order.", "The formation energy is relative to fcc Ag, rhombohedral Sb, black P (measured enthalpies usually start from red P or else from white P, which lies higher) and O₂ molecules.", "Our list of phases has no other structure of this formula, so none was compared.", "r²SCAN puts Cu's and Ag's filled d levels too high, so such a compound's gap is typically 0.8 to 1.5 eV too narrow, and can close.", "With spin–orbit coupling a gap in r²SCAN is usually too narrow, so it needn't be nearer the real one than the gap without."], "values": {"formation_energy_eV_per_atom": -1.815, "energy_above_hull_meV_per_atom": 28, "cohesive_energy_eV_per_atom": 4.72, "band_gap_eV": 2.81, "gap_is_direct": true, "least_direct_gap_eV": 2.81, "density_g_per_cm3": 4.6, "volume_Å3_per_atom": 12.62, "magnetic_order": "none", "formation_energy_with_spin_orbit_eV_per_atom": -1.81, "band_gap_with_spin_orbit_eV": 2.67, "least_direct_gap_with_spin_orbit_eV": 2.67, "dimensions_of_bonding": 3, "is_polar": false, "nearest_neighbours_Å": {"P–O": 1.48, "Sb–O": 1.96, "Ag–O": 2.81}, "neighbours": {"Ag": "12 O (6 at 2.81 and 6 at 3.13 Å)", "Sb": "6 O at 1.96 Å [SbO₆ octahedron]", "P": "4 O (1 at 1.48 and 3 at 1.56 Å)", "O1": "1 P at 1.48 Å and 3 Ag at 2.81 Å", "O2": "1 P at 1.56 Å, 1 Sb at 1.96 Å (P–O–Sb 135°) and 1 Ag at 3.13 Å"}, "shortest_distances_of_other_pairs_Å": {"Ag–P": 3.46, "Ag–Sb": 3.9}, "lowest_mixture_of_other_formulas": [{"formula": "SbO(PO4)", "space_group": "C2/c", "share_of_atoms": 0.583, "formation_energy_eV_per_atom": -1.939, "structure_is_from": "the Materials Project"}, {"formula": "AgPO3", "space_group": "P2_1/c", "share_of_atoms": 0.417, "formation_energy_eV_per_atom": -1.708, "structure_is_from": "the Materials Project"}], "energy_above_that_mixture_meV_per_atom": 28}, "structure": {"cell": {"a": 4.737, "c": 7.79}, "sites": [["Ag", "1a", 0, 0, 0], ["Sb", "1b", 0, 0, 0.5], ["P", "2d", "1/3", "2/3", 0.2721], ["O", "2d", "1/3", "2/3", 0.0821], ["O", "6g", 0.0422, 0.3488, 0.348]], "relaxed_in": "r²SCAN", "before_relaxation": {"source": "a calculated one from the Alexandria database", "space_group": "P-3", "cell": {"a": 4.8, "c": 8.164}, "sites": [["Ag", "1a", 0, 0, 0], ["Sb", "1b", 0, 0, 0.5], ["P", "2d", "1/3", "2/3", 0.2805], ["O", "2d", "1/3", "2/3", 0.0971], ["O", "6g", 0.0435, 0.3491, 0.3523]]}}, "notes_on_the_results": {"notes": ["DFT reaches this structure both by itself and after a learned potential has taken the relaxation's first steps. No distortion of lower symmetry was looked for, except any that an order of spins or orbitals brings, so the crystal may be unstable against one.", "Through its 12 O, Ag shares faces with 2 Sb, and edges with 6 Ag and 6 P. Through its 6 O, Sb shares faces with 2 Ag, and corners with 6 P. Through its 4 O, P shares edges with 3 Ag, and corners with 3 Sb.", "No moments survive from a start with parallel spins.", "The band gap is direct, at Γ."]}, "run_times": {"relaxation_and_ground_state": ["The learned potential PET-MAD, first guess at the structure, which DFT may not use (12 atoms): 15 s on 4 vCPUs (AMD EPYC).", "r²SCAN single point, 3 runs (12 atoms): from 6 s (48 k-points) to 10 s (75 k-points, spin-polarised) on 4 vCPUs (AMD EPYC), summing to 24 s.", "r²SCAN relaxation, 3 runs (12 atoms): from 8 s (48 k-points, 7 steps) to 11 s (75 k-points, 9 steps) on 4 vCPUs (AMD EPYC), summing to 28 s.", "r²SCAN relaxation (12 atoms, 288 k-points, 2 steps): 9 s on 16 vCPUs (AMD EPYC).", "r²SCAN single point with band energies, 2 runs (12 atoms, 75 k-points): 8 s (bands at 3 k-points) and 14 s (bands at 88 k-points) on 4 vCPUs (AMD EPYC).", "r²SCAN+SOC single point with band energies, 2 runs (12 atoms, 48 k-points): 8 s (bands at 7 k-points) and 8 s (with a search for the band edges over many further k-points) on 16 vCPUs (AMD EPYC).", "Together these used 13 vCPU-minutes."]}}